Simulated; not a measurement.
{"formula": "Cu3NbS4", "space_group": "P-43m", "property": "point defect", "of": {"defect": "S vacancy"}, "method": {"name": "DD-RSH-CAM supercell at one k-point, with the atoms held where r²SCAN left them after a search in PBEsol, and corrected for its size", "program": "VASP 6.6.1, with our DFT code for the band gap and the permittivities, and pydefect 0.10.1 for the correction", "known_error": "Seven anion vacancies' levels were 0.2 eV from measured ones on average."}, "notes": ["Charges from +2 to −2 were calculated, in a supercell of 48 atoms whose images lie 9.5 Å apart. There, at one mean-value k-point, away from Γ, VASP relaxed eleven defect structures with PBEsol, and then, with r²SCAN, the best at each charge that the defect held. A relaxation stops, often at its first step in the second functional, once it is predicted to gain under 4 meV more in the first or 8 meV in the second, and that gain is counted. One that runs out of steps may have up to 50 meV left. The size correction (after Kumagai and Oba) uses a static permittivity of 6.4.", "The remaining notes are on the crystal's structure and ground state.", "r²SCAN puts Cu's and Ag's filled d levels too high, so such a compound's gap is typically 0.6 to 1.1 eV too narrow, and can close."], "caution": "Some of these results are doubtful; see the notes after them.", "values": {"host_band_gap_eV": 3.22, "stable_charges": [1, 0, -1], "transition_levels": [{"charges": "+1/0", "above_valence_band_eV": 1.32, "below_conduction_band_eV": 1.9}, {"charges": "0/-1", "above_valence_band_eV": 3.07, "below_conduction_band_eV": 0.15}]}, "structure": {"cell": {"a": 5.485}, "sites": [["Cu", "3c", 0, 0.5, 0.5], ["Nb", "1b", 0.5, 0.5, 0.5], ["S", "4e", 0.2568, 0.2568, 0.2568]], "relaxed_in": "r²SCAN", "starting_structure": "a measured one from the Crystallography Open Database"}, "ground_state": {"method": "r²SCAN", "program": "our DFT code", "energy_above_hull_meV_per_atom": 0, "magnetic_order": "none"}, "notes_on_the_results": {"notes": ["VASP then ran DD-RSH-CAM on five of the defect's structures and on the perfect cell, with the atoms held. Those are the states that were stable in r²SCAN or might become so, and the hybrid hasn't tested any other charge. The valence-band top is the perfect cell's highest level, moved by r²SCAN's step from its k-point to the true top, and the gap of 3.2 eV is DD-RSH-CAM's by our DFT code. DD-RSH-CAM's share of exact exchange falls from 100% at short range to 16% at long range, which is the inverse of the crystal's electronic permittivity, and is half way between at 0.4 Å. Where a band edge is made of d levels whose shell isn't full, DD-RSH-CAM's gap can be far too wide: by 1 to 3 eV in the monoxides from MnO to NiO (Liu et al., 2020, J. Phys.: Condens. Matter 32, 015502). In our tests it is 0.7 eV too wide in TiO₂, whose shell is empty, and in LiCoO₂, whose cobalt has no moment, it is 6.5 eV where HSE06 gives 4.2. In our tests DD-RSH-CAM gives Cu₂O its measured gap, but makes those of CuCl, CuBr and CuI 0.5 to 0.8 eV too wide.", "As the Fermi level rises through the gap, the defect's charge goes from +1 to 0, then −1. (+1/0) lies 1.32 eV above the valence-band top and 1.90 eV below the conduction-band bottom. (0/−1) lies 3.07 eV above the valence-band top and 0.15 eV below the conduction-band bottom.", "Counting from the valence-band top, the study from r²SCAN's energies, in HSE06's gap of 2.6 eV, has (+1/0) at 1.27 eV; (0/−1) at 2.34 eV. That puts (+1/0) 1.36 eV and (0/−1) 0.29 eV below HSE06's conduction-band bottom.", "At a charge of +1, with one unpaired electron and 83% of the atoms' spin on one Nb, its nearest Nb (at first 2.31 Å away) moves by under 0.05 Å on average, and its 3 nearest Cu (at first 2.35 Å away) move about 0.5 Å outwards. At a charge of 0, its nearest Nb (at first 2.31 Å away) moves about 0.1 Å outwards, and its 3 nearest Cu (at first 2.35 Å away) move about 0.05 Å outwards. At a charge of −1, with one unpaired electron and 76% of the atoms' spin on one Nb, its nearest Nb (at first 2.31 Å away) moves about 0.05 Å outwards, and its 3 nearest Cu (at first 2.35 Å away) move by up to 0.2 Å outwards and 0.3 Å inwards.", "At a charge of +2, DD-RSH-CAM leaves a force of 1.1 eV/Å, net of any in the perfect cell, on an atom of a localised state that misses being stable by 0.46 eV, so that state might gain up to some tenths of an eV by relaxing."]}, "run_times": {"this_property": ["Our DFT code, r²SCAN DFPT permittivity and Born charges with their ground state (8 atoms, 5×5×5 k-mesh, further k-points of its own for the field's response): 14 s on 4 vCPUs (AMD EPYC).", "Our DFT code, RPA@r²SCAN dielectric matrix at one q-point with its ground state (8 atoms, 4 k-points, 688 empty bands, 150 eV screening cutoff): 9 s on 16 vCPUs (AMD EPYC).", "Our DFT code, DD-RSH-CAM single point (8 atoms, 54 k-points): 27 s on 16 vCPUs (AMD EPYC).", "Our DFT code, DD-RSH-CAM's screened stand-in single point with band energies (8 atoms, 54 k-points, bands at 5 k-points): 50 s on 16 vCPUs (AMD EPYC).", "Our DFT code, r²SCAN single point (8 atoms, 54 k-points): 7 s on 4 vCPUs (AMD EPYC).", "Our DFT code, HSE06 single point with band energies (8 atoms, 54 k-points, bands at 5 k-points): 41 s on 16 vCPUs (AMD EPYC).", "Our DFT code, r²SCAN single point with band energies (8 atoms, 108 k-points, bands at 4 k-points): 8 s on 4 vCPUs (AMD EPYC).", "Our DFT code, r²SCAN DFPT Γ-point phonons, permittivity and Born charges with their ground state (8 atoms, 5×5×5 k-mesh, further k-points of its own for the field's response): 19 s on 16 vCPUs (AMD EPYC).", "pydefect, finite-size charge corrections, 17 runs: 2 to 3 s each on 4 vCPUs, summing to 41 s.", "Its runs, timed or not, include those on the perfect crystal, and the semilocal search for the defect's structures."]}}